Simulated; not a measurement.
{"formula": "Rb3TlZn2F8", "space_group": "P-3m1", "property": "refractive index and optical absorption", "method": {"name": "r²SCAN by independent particles, moved to HSE06's gap, without excitons, local fields, phonons or spin–orbit coupling", "program": "dft", "known_error": "In our tests on 54 crystals with direct gaps over 1.2 eV, it missed the refractive index measured below the gap by 3% on average, while Abbe numbers were about a quarter too high, and absorption near the edge was often only half the measured."}, "notes": ["If p, d or f levels of Tl form a band edge, spin–orbit coupling mixes them, which can shrink the spread between polarisations.", "The onsets rest on HSE06's gap, which is too narrow in such halides, and leave out excitons, which lower a real edge and so take back part of that error. In our tests on five, that gap lay from 1.5 eV under the measured edge of absorption to 0.3 above it.", "In our tests on five halides of Tl or Pb, HSE06's gap with the coupling was 0.4 to 1.0 eV narrower than the measured one.", "The remaining notes are on the crystal's structure and ground state.", "Without spin–orbit coupling, the gap in r²SCAN of a halide of Tl or Pb is typically about 10% too narrow."], "caution": "Some of these results are doubtful; see the notes after them.", "structure": {"cell": {"a": 6.309, "c": 8.167}, "sites": [["Rb", "1a", 0, 0, 0], ["Rb", "2d", "1/3", "2/3", 0.3594], ["Tl", "1b", 0, 0, 0.5], ["Zn", "2d", "1/3", "2/3", 0.818], ["F", "2d", "1/3", "2/3", 0.0443], ["F", "6i", 0.177, 0.823, 0.7143]], "relaxed_in": "r²SCAN", "starting_structure": "a calculated one from the Alexandria database"}, "values": {"refractive_index_at_long_wavelengths": 1.51, "electronic_permittivity": 2.29, "refractive_index_at_589_nm": 1.53, "refractive_index_at_589_nm_by_polarisation": {"across c": 1.53, "along c": 1.54}, "birefringence_at_long_wavelengths": 0.011, "birefringence_at_589_nm": 0.009, "abbe_number": 39, "onset_of_direct_absorption_at_1_per_μm_eV": 5.5, "onset_above_band_gap_eV": 0.28, "onset_of_direct_absorption_at_10_per_μm_eV": 5.53, "direct_absorption_at_589_nm_per_μm": 0, "efficiency_of_an_ideal_solar_cell_0.5_μm_thick_by_direct_absorption_percent": 0.0}, "ground_state": {"method": "r²SCAN", "program": "dft", "energy_above_hull_meV_per_atom": 114, "magnetic_order": "none"}, "notes_on_the_results": {"notes": ["Every transition is moved up by 0.81 eV, which makes the least direct gap 5.50 eV, as in HSE06. The band gap in HSE06 is 5.22 eV, and without phonons nothing is absorbed between the two.", "The transition across r²SCAN's least direct gap, at M, is allowed: its Kane energy 2|p|²/m is 1.73 eV, as a mean over polarisations (2.6 across c and 0.01 along c).", "Some polarisation reaches 1 per μm at 5.50 eV, and at 5.59 eV all of them do, a spread of 0.09 eV. By axis, it is first reached at 5.50 eV across c and 5.59 eV along c.", "Up to 13 eV, the mean ε₂, smoothed by 0.1 eV, has 7 peaks, of which the lowest in energy and the most prominent are 2.3 at 5.7 eV, 2.1 at 6.8 eV, 1.5 at 8.1 eV and 1.4 at 12.3 eV.", "Spin–orbit coupling, which is left out, narrows the least direct gap by 0.14 eV, and may move the onsets by as much."]}, "run_times": {"this_property": ["HSE06 single point with band energies (14 atoms, 18 k-points, bands at 2 k-points): 20 s on 16 vCPUs (Intel Xeon).", "r²SCAN single point with independent-particle optics (14 atoms, 72 k-points, 115 bands, k·p interpolation between the k-points): 48 s on 4 vCPUs (Intel Xeon).", "r²SCAN single point with independent-particle optics (14 atoms, 72 k-points, 1 k-point for the optics, 33 empty bands): 15 s on 4 vCPUs (Intel Xeon).", "Together these used 9.5 vCPU-minutes."]}}